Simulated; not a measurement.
{"material": "amorphous Ta₀.₉Al₀.₁O₂.₄ on GaN", "family": "amorphous insulators on GaN and silicon carbide", "design": {"channel": "GaN", "host": "Ta", "guest": "Al", "share": 0.1, "nitrogen": 0}, "what": "one periodic stack of amorphous Ta₀.₉Al₀.₁O₂.₄ and GaN(0001), with two interfaces", "formula": "Al3Ga120Ta27H18N120O81", "method": "Quenched from the melt with the learned potential PET-MAD, and partly relaxed in r²SCAN with the channel's inner planes held. The barriers use this stack's line-up, HSE06 edges for the channel, and dielectric-dependent PBE0 edges for the vibrating glass. The channel is two mirrored halves, whose backs are capped with hydrogen and face each other across a gap.", "check_against_measurements": {"summary": "Barriers for holes were compared with 18 photoemission values from three groups, mostly of simple oxides on GaN. A change of insulator within one group's values was 0.63 eV off, against 1.03 eV for predicting no change, but among the metal oxides alone it was hardly better than predicting no change. Barriers for electrons failed the same check (1.6 eV off, no better than no change), and oxynitrides, the interface's own dipole and the other properties are unchecked.", "properties": {"barrier for holes": {"bar": "missed, with an error in a change of 0.63 eV, where 0.5 was allowed and predicting no change gives 1.03", "least_change_taken_as_resolved": "0.65 eV"}}, "failed": {"barrier for electrons": "an error in a change of 1.63 eV, against a bar of 0.50 and 1.60 for predicting no change"}}, "known_limit": "Against 12 measured cases on GaN and SiC, ten of this method's conduction edges were within about 0.8 eV, as often high as low. MgO's was about 3 eV too low, and that of an oxide of Al and Ti 1.5 eV too high. So a change in the barrier for electrons between insulators was no better than predicting none.", "caveats": ["By our own rule, a cell is partly crystallised if its cations' strongest Bragg peak is over half a perfect crystal's. Glassy ones have 0.15 to 0.4 of it, and some lie between.", "The hybrid's gaps of these glasses can miss those of real films by about 2 eV either way. Silica's is 9.9 eV against a measured 8.9 (Afanas'ev and Stesmans, 2000), and MgO's barriers on GaN are 2.3 eV for holes and 0.1 for electrons, against a measured 1.2 and 2.8 (Supardan and colleagues, 2019)."], "against_photoemission": "This very pair wasn't compared. In the check's Ta₂O₅ on GaN, the insulator's conduction edge over the channel's valence edge is 0.78 eV above one group's measured value, and the barrier for holes is 0.44 eV above one group's measured value. This design may miss by another amount.", "quench_ps": 13.8, "partly_crystallised": false, "strongest_bragg_peak_of_the_cations": 0.344, "barriers_ev": {"electrons": 1.494, "holes": 1.1}, "r2scan_gap_at_one_k_point_ev": 2.324, "largest_force_left_ev_angstrom": 0.062, "structure_from_learned_potential": {"lattice_angstrom": [[9.567, 5.524, 0.0], [-9.567, 5.524, 0.0], [0.0, 0.0, 46.848]], "sites_fractional": [["Ga", 0.9912, 0.498, 0.5972], ["Ga", 0.162, 0.8314, 0.5976], ["Ga", 0.9952, 0.0004, 0.6002], ["Ga", 0.1589, 0.3312, 0.5974], ["Ga", 0.3242, 0.6635, 0.5992], ["Ga", 0.3322, 0.1667, 0.5983], ["Ga", 0.4932, 0.5019, 0.5997], ["Ga", 0.6618, 0.8333, 0.5977], ["Ga", 0.4958, 0.9965, 0.5981], ["Ga", 0.6593, 0.3322, 0.5986], ["Ga", 0.8265, 0.6672, 0.5987], ["Ga", 0.8313, 0.1652, 0.6005], ["N", 0.1603, 0.665, 0.5847], ["N", 0.3303, 0.9988, 0.5845], ["N", 0.1637, 0.1655, 0.586], ["N", 0.3271, 0.4991, 0.5854], ["N", 0.4913, 0.8284, 0.585], ["N", 0.4942, 0.3354, 0.585], ["N", 0.6601, 0.6665, 0.5848], ["N", 0.8299, 0.9996, 0.5851], ["N", 0.6636, 0.1656, 0.5865], ["N", 0.8262, 0.4997, 0.5849], ["N", 0.9954, 0.8337, 0.5861], ["N", 0.9921, 0.3309, 0.5844], ["Ga", 0.1664, 0.6665, 0.5432], ["Ga", 0.3333, 1.0, 0.5432], ["Ga", 0.1663, 0.1662, 0.5438], ["Ga", 0.3332, 0.5002, 0.5436], ["Ga", 0.4986, 0.8323, 0.5434], ["Ga", 0.4992, 0.334, 0.5436], ["Ga", 0.6656, 0.6664, 0.5435], ["Ga", 0.8333, 0.0004, 0.5437], ["Ga", 0.667, 0.1667, 0.5441], ["Ga", 0.8323, 0.5001, 0.5434], ["Ga", 0.9991, 0.8336, 0.5439], ["Ga", 0.9985, 0.3325, 0.5432], ["N", 0.0, 0.5, 0.5298], ["N", 0.1667, 0.8333, 0.5298], ["N", 0.0, 0.0, 0.5298], ["N", 0.1667, 0.3333, 0.5298], ["N", 0.3333, 0.6667, 0.5298], ["N", 0.3333, 0.1667, 0.5298], ["N", 0.5, 0.5, 0.5298], ["N", 0.6667, 0.8333, 0.5298], ["N", 0.5, 0.0, 0.5298], ["N", 0.6667, 0.3333, 0.5298], ["N", 0.8333, 0.6667, 0.5298], ["N", 0.8333, 0.1667, 0.5298], ["Ga", 0.0, 0.5, 0.488], ["Ga", 0.1667, 0.8333, 0.488], ["Ga", 0.0, 0.0, 0.488], ["Ga", 0.1667, 0.3333, 0.488], ["Ga", 0.3333, 0.6667, 0.488], ["Ga", 0.3333, 0.1667, 0.488], ["Ga", 0.5, 0.5, 0.488], ["Ga", 0.6667, 0.8333, 0.488], ["Ga", 0.5, 0.0, 0.488], ["Ga", 0.6667, 0.3333, 0.488], ["Ga", 0.8333, 0.6667, 0.488], ["Ga", 0.8333, 0.1667, 0.488], ["N", 0.1667, 0.6667, 0.4744], ["N", 0.3333, 1.0, 0.4744], ["N", 0.1667, 0.1667, 0.4744], ["N", 0.3333, 0.5, 0.4744], ["N", 0.5, 0.8333, 0.4744], ["N", 0.5, 0.3333, 0.4744], ["N", 0.6667, 0.6667, 0.4744], ["N", 0.8333, 1.0, 0.4744], ["N", 0.6667, 0.1667, 0.4744], ["N", 0.8333, 0.5, 0.4744], ["N", 0.0, 0.8333, 0.4744], ["N", 1.0, 0.3333, 0.4744], ["Ga", 0.1667, 0.6667, 0.4326], ["Ga", 0.3333, 1.0, 0.4326], ["Ga", 0.1667, 0.1667, 0.4326], ["Ga", 0.3333, 0.5, 0.4326], ["Ga", 0.5, 0.8333, 0.4326], ["Ga", 0.5, 0.3333, 0.4326], ["Ga", 0.6667, 0.6667, 0.4326], ["Ga", 0.8333, 1.0, 0.4326], ["Ga", 0.6667, 0.1667, 0.4326], ["Ga", 0.8333, 0.5, 0.4326], ["Ga", 0.0, 0.8333, 0.4326], ["Ga", 1.0, 0.3333, 0.4326], ["N", 0.0, 0.5, 0.4189], ["N", 0.1667, 0.8333, 0.4189], ["N", 0.0, 0.0, 0.4189], ["N", 0.1667, 0.3333, 0.4189], ["N", 0.3333, 0.6667, 0.4189], ["N", 0.3333, 0.1667, 0.4189], ["N", 0.5, 0.5, 0.4189], ["N", 0.6667, 0.8333, 0.4189], ["N", 0.5, 0.0, 0.4189], ["N", 0.6667, 0.3333, 0.4189], ["N", 0.8333, 0.6667, 0.4189], ["N", 0.8333, 0.1667, 0.4189], ["Ga", 0.0, 0.5, 0.3772], ["Ga", 0.1667, 0.8333, 0.3772], ["Ga", 0.0, 0.0, 0.3772], ["Ga", 0.1667, 0.3333, 0.3772], ["Ga", 0.3333, 0.6667, 0.3772], ["Ga", 0.3333, 0.1667, 0.3772], ["Ga", 0.5, 0.5, 0.3772], ["Ga", 0.6667, 0.8333, 0.3772], ["Ga", 0.5, 0.0, 0.3772], ["Ga", 0.6667, 0.3333, 0.3772], ["Ga", 0.8333, 0.6667, 0.3772], ["Ga", 0.8333, 0.1667, 0.3772], ["N", 0.1667, 0.6667, 0.3635], ["N", 0.3333, 1.0, 0.3635], ["N", 0.1667, 0.1667, 0.3635], ["N", 0.3333, 0.5, 0.3635], ["N", 0.5, 0.8333, 0.3635], ["N", 0.5, 0.3333, 0.3635], ["N", 0.6667, 0.6667, 0.3635], ["N", 0.8333, 1.0, 0.3635], ["N", 0.6667, 0.1667, 0.3635], ["N", 0.8333, 0.5, 0.3635], ["N", 0.0, 0.8333, 0.3635], ["N", 1.0, 0.3333, 0.3635], ["H", 0.3333, 1.0, 0.3417], ["H", 0.1667, 0.1667, 0.3417], ["H", 0.3333, 0.5, 0.3417], ["H", 0.5, 0.8333, 0.3417], ["H", 0.6667, 0.6667, 0.3417], ["H", 0.6667, 0.1667, 0.3417], ["H", 0.8333, 0.5, 0.3417], ["H", 0.0, 0.8333, 0.3417], ["H", 1.0, 0.3333, 0.3417], ["Ga", 0.9958, 0.5044, 0.9988], ["Ga", 0.1655, 0.8347, 0.9986], ["Ga", 0.0023, 0.0049, 0.0007], ["Ga", 0.1641, 0.3378, 0.002], ["Ga", 0.3381, 0.6688, 1.0], ["Ga", 0.3333, 0.1642, 0.0011], ["Ga", 0.4943, 0.4961, 0.9991], ["Ga", 0.6706, 0.836, 0.9991], ["Ga", 0.5006, 0.997, 0.001], ["Ga", 0.663, 0.331, 0.0011], ["Ga", 0.8308, 0.67, 0.0001], ["Ga", 0.8352, 0.1692, 0.002], ["N", 0.1683, 0.6682, 0.012], ["N", 0.3332, 0.9957, 0.0139], ["N", 0.1689, 0.1721, 0.0143], ["N", 0.3337, 0.5023, 0.0144], ["N", 0.5042, 0.8336, 0.0142], ["N", 0.4976, 0.3328, 0.0138], ["N", 0.6614, 0.6647, 0.0127], ["N", 0.8345, 0.0017, 0.0139], ["N", 0.6657, 0.1654, 0.0147], ["N", 0.8281, 0.5012, 0.0136], ["N", 1.0, 0.8353, 0.0138], ["N", 0.9978, 0.3395, 0.014], ["Ga", 0.1672, 0.6671, 0.0545], ["Ga", 0.3331, 0.9987, 0.0554], ["Ga", 0.1671, 0.1674, 0.0557], ["Ga", 0.3341, 0.5008, 0.0556], ["Ga", 0.5009, 0.8333, 0.0555], ["Ga", 0.4997, 0.3336, 0.0554], ["Ga", 0.6657, 0.6663, 0.0548], ["Ga", 0.8332, 0.9997, 0.0555], ["Ga", 0.6662, 0.1663, 0.0558], ["Ga", 0.8328, 0.5002, 0.0552], ["Ga", 0.0004, 0.8335, 0.0553], ["Ga", 0.9998, 0.3348, 0.0556], ["N", 0.0, 0.5, 0.0691], ["N", 0.1667, 0.8333, 0.0691], ["N", 0.0, 0.0, 0.0691], ["N", 0.1667, 0.3333, 0.0691], ["N", 0.3333, 0.6667, 0.0691], ["N", 0.3333, 0.1667, 0.0691], ["N", 0.5, 0.5, 0.0691], ["N", 0.6667, 0.8333, 0.0691], ["N", 0.5, 0.0, 0.0691], ["N", 0.6667, 0.3333, 0.0691], ["N", 0.8333, 0.6667, 0.0691], ["N", 0.8333, 0.1667, 0.0691], ["Ga", 0.0, 0.5, 0.1109], ["Ga", 0.1667, 0.8333, 0.1109], ["Ga", 0.0, 0.0, 0.1109], ["Ga", 0.1667, 0.3333, 0.1109], ["Ga", 0.3333, 0.6667, 0.1109], ["Ga", 0.3333, 0.1667, 0.1109], ["Ga", 0.5, 0.5, 0.1109], ["Ga", 0.6667, 0.8333, 0.1109], ["Ga", 0.5, 0.0, 0.1109], ["Ga", 0.6667, 0.3333, 0.1109], ["Ga", 0.8333, 0.6667, 0.1109], ["Ga", 0.8333, 0.1667, 0.1109], ["N", 0.1667, 0.6667, 0.1245], ["N", 0.3333, 1.0, 0.1245], ["N", 0.1667, 0.1667, 0.1245], ["N", 0.3333, 0.5, 0.1245], ["N", 0.5, 0.8333, 0.1245], ["N", 0.5, 0.3333, 0.1245], ["N", 0.6667, 0.6667, 0.1245], ["N", 0.8333, 1.0, 0.1245], ["N", 0.6667, 0.1667, 0.1245], ["N", 0.8333, 0.5, 0.1245], ["N", 0.0, 0.8333, 0.1245], ["N", 1.0, 0.3333, 0.1245], ["Ga", 0.1667, 0.6667, 0.1663], ["Ga", 0.3333, 1.0, 0.1663], ["Ga", 0.1667, 0.1667, 0.1663], ["Ga", 0.3333, 0.5, 0.1663], ["Ga", 0.5, 0.8333, 0.1663], ["Ga", 0.5, 0.3333, 0.1663], ["Ga", 0.6667, 0.6667, 0.1663], ["Ga", 0.8333, 1.0, 0.1663], ["Ga", 0.6667, 0.1667, 0.1663], ["Ga", 0.8333, 0.5, 0.1663], ["Ga", 0.0, 0.8333, 0.1663], ["Ga", 1.0, 0.3333, 0.1663], ["N", 0.0, 0.5, 0.18], ["N", 0.1667, 0.8333, 0.18], ["N", 0.0, 0.0, 0.18], ["N", 0.1667, 0.3333, 0.18], ["N", 0.3333, 0.6667, 0.18], ["N", 0.3333, 0.1667, 0.18], ["N", 0.5, 0.5, 0.18], ["N", 0.6667, 0.8333, 0.18], ["N", 0.5, 0.0, 0.18], ["N", 0.6667, 0.3333, 0.18], ["N", 0.8333, 0.6667, 0.18], ["N", 0.8333, 0.1667, 0.18], ["Ga", 0.0, 0.5, 0.2218], ["Ga", 0.1667, 0.8333, 0.2218], ["Ga", 0.0, 0.0, 0.2218], ["Ga", 0.1667, 0.3333, 0.2218], ["Ga", 0.3333, 0.6667, 0.2218], ["Ga", 0.3333, 0.1667, 0.2218], ["Ga", 0.5, 0.5, 0.2218], ["Ga", 0.6667, 0.8333, 0.2218], ["Ga", 0.5, 0.0, 0.2218], ["Ga", 0.6667, 0.3333, 0.2218], ["Ga", 0.8333, 0.6667, 0.2218], ["Ga", 0.8333, 0.1667, 0.2218], ["N", 0.1667, 0.6667, 0.2354], ["N", 0.3333, 1.0, 0.2354], ["N", 0.1667, 0.1667, 0.2354], ["N", 0.3333, 0.5, 0.2354], ["N", 0.5, 0.8333, 0.2354], ["N", 0.5, 0.3333, 0.2354], ["N", 0.6667, 0.6667, 0.2354], ["N", 0.8333, 1.0, 0.2354], ["N", 0.6667, 0.1667, 0.2354], ["N", 0.8333, 0.5, 0.2354], ["N", 0.0, 0.8333, 0.2354], ["N", 1.0, 0.3333, 0.2354], ["H", 0.3333, 1.0, 0.2572], ["H", 0.1667, 0.1667, 0.2572], ["H", 0.3333, 0.5, 0.2572], ["H", 0.5, 0.8333, 0.2572], ["H", 0.6667, 0.6667, 0.2572], ["H", 0.6667, 0.1667, 0.2572], ["H", 0.8333, 0.5, 0.2572], ["H", 0.0, 0.8333, 0.2572], ["H", 1.0, 0.3333, 0.2572], ["O", 0.7571, 0.2369, 0.8491], ["O", 0.7776, 0.7673, 0.8614], ["O", 0.9713, 0.5502, 0.9617], ["Al", 0.4449, 0.5447, 0.6738], ["Ta", 0.3161, 0.9865, 0.6573], ["Ta", 0.9032, 0.5133, 0.7164], ["O", 0.1764, 0.2144, 0.7934], ["O", 0.5955, 0.7225, 0.9144], ["Ta", 0.2145, 0.62, 0.8882], ["Ta", 0.1426, 0.7564, 0.8206], ["Ta", 0.0548, 0.9049, 0.713], ["O", 0.6537, 0.9548, 0.8606], ["O", 0.2194, 0.2266, 0.9227], ["O", 0.6259, 0.0047, 0.9149], ["O", 0.6355, 0.343, 0.6372], ["O", 0.8942, 0.4945, 0.8678], ["O", 0.9935, 0.7314, 0.8431], ["O", 0.2891, 0.6369, 0.6393], ["O", 0.6951, 0.8496, 0.959], ["Ta", 0.3345, 0.6699, 0.7617], ["Ta", 0.5105, 0.8166, 0.9337], ["O", 0.1244, 0.0687, 0.8487], ["O", 0.5604, 0.499, 0.6891], ["Ta", 0.0425, 0.1433, 0.823], ["Ta", 0.3571, 0.3489, 0.7739], ["Ta", 0.1384, 0.3665, 0.7187], ["O", 0.1807, 0.8395, 0.6374], ["O", 0.4544, 0.4614, 0.9601], ["O", 0.4231, 0.9419, 0.6887], ["O", 0.6243, 0.4515, 0.8705], ["O", 0.0859, 0.6533, 0.9077], ["O", 0.9501, 0.1582, 0.8591], ["Ta", 0.9486, 0.3817, 0.8485], ["Ta", 0.2972, 0.4072, 0.9371], ["Ta", 0.1647, 0.0409, 0.9379], ["O", 0.1366, 0.3433, 0.6363], ["O", 0.0147, 0.3107, 0.7514], ["O", 0.2275, 0.6808, 0.8518], ["Ta", 0.1338, 0.4843, 0.6562], ["O", 0.0242, 0.0342, 0.9623], ["Al", 0.4109, 0.9517, 0.7267], ["O", 0.8326, 0.7024, 0.9609], ["O", 0.531, 0.9865, 0.9616], ["O", 0.4773, 0.9731, 0.6381], ["O", 0.3137, 0.1182, 0.9633], ["O", 0.2403, 0.0143, 0.9018], ["O", 0.8135, 0.6423, 0.909], ["O", 0.843, 0.9548, 0.9029], ["O", 0.455, 0.8375, 0.7444], ["O", 0.7221, 0.0014, 0.6859], ["O", 0.9659, 0.708, 0.7174], ["Ta", 0.5578, 0.8873, 0.6666], ["O", 0.8805, 0.975, 0.8195], ["O", 0.3739, 0.7819, 0.9062], ["O", 0.3602, 0.1671, 0.7701], ["O", 0.6437, 0.853, 0.6362], ["O", 0.4966, 0.512, 0.6392], ["O", 0.8462, 0.1555, 0.6396], ["O", 0.4258, 0.4199, 0.8126], ["Ta", 0.6824, 0.1671, 0.9436], ["O", 0.2781, 0.9251, 0.8389], ["O", 0.1375, 0.8377, 0.9588], ["O", 0.3887, 0.6932, 0.9616], ["O", 0.0043, 0.2985, 0.8136], ["O", 0.3025, 0.5223, 0.9078], ["Ta", 0.8196, 0.954, 0.862], ["O", 0.9949, 0.513, 0.8159], ["O", 0.7933, 0.6576, 0.6373], ["O", 0.3963, 0.5491, 0.772], ["Ta", 0.9829, 0.6865, 0.9363], ["O", 0.9903, 0.0157, 0.6392], ["O", 0.4738, 0.0805, 0.8744], ["O", 0.7362, 0.3851, 0.7341], ["O", 0.8358, 0.1881, 0.9625], ["O", 0.4904, 0.7167, 0.6834], ["Ta", 0.8041, 0.6059, 0.8618], ["O", 0.2179, 0.5605, 0.7333], ["O", 0.2061, 0.999, 0.6869], ["O", 0.2414, 0.693, 0.7923], ["O", 0.9844, 0.5365, 0.7562], ["O", 0.9258, 0.9318, 0.6932], ["O", 0.5316, 0.1137, 0.7409], ["O", 0.2622, 0.3269, 0.7372], ["O", 0.0276, 0.2168, 0.6919], ["Ta", 0.6459, 0.1122, 0.8784], ["O", 0.1655, 0.3834, 0.9636], ["O", 0.3944, 0.2467, 0.8551], ["O", 0.5416, 0.4095, 0.7606], ["O", 0.6379, 0.2863, 0.9627], ["Ta", 0.9546, 0.3915, 0.7805], ["O", 0.3471, 0.1419, 0.6373], ["O", 0.0283, 0.4614, 0.6957], ["Ta", 0.5931, 0.2682, 0.7636], ["Ta", 0.7857, 0.7958, 0.9275], ["O", 0.7679, 0.2782, 0.7799], ["O", 0.7331, 0.2569, 0.9074], ["Ta", 0.2832, 0.0608, 0.8635], ["O", 0.998, 0.8675, 0.922], ["O", 0.9955, 0.4974, 0.6366], ["O", 0.7313, 0.5469, 0.8241], ["O", 0.0885, 0.4256, 0.8755], ["O", 0.8089, 0.4982, 0.6824], ["O", 0.2428, 0.9128, 0.7366], ["O", 0.2673, 0.4614, 0.6853], ["Al", 0.2108, 0.9973, 0.7655], ["Ta", 0.6724, 0.4997, 0.6583], ["O", 0.136, 0.8728, 0.7926], ["Ta", 0.5506, 0.3831, 0.8317], ["Ta", 0.9067, 0.0713, 0.667], ["O", 0.0716, 0.9992, 0.7464], ["O", 0.5677, 0.2625, 0.8063]]}, "structure_after_r2scan": {"lattice_angstrom": [[9.567, 5.524, 0.0], [-9.567, 5.524, 0.0], [0.0, 0.0, 46.848]], "sites_fractional": [["Ga", 0.9956, 0.4971, 0.5976], ["Ga", 0.166, 0.8313, 0.5978], ["Ga", 0.9983, 0.9993, 0.6], ["Ga", 0.1633, 0.3312, 0.5972], ["Ga", 0.3281, 0.6631, 0.5991], ["Ga", 0.3355, 0.1659, 0.5984], ["Ga", 0.4978, 0.5013, 0.5999], ["Ga", 0.6652, 0.8327, 0.5974], ["Ga", 0.4999, 0.9961, 0.5979], ["Ga", 0.6631, 0.3317, 0.5987], ["Ga", 0.8304, 0.6667, 0.5987], ["Ga", 0.8359, 0.1645, 0.6011], ["N", 0.1638, 0.6647, 0.5848], ["N", 0.3338, 0.9983, 0.5844], ["N", 0.1671, 0.1648, 0.5859], ["N", 0.3316, 0.4991, 0.5852], ["N", 0.4945, 0.8279, 0.5848], ["N", 0.4978, 0.3345, 0.5851], ["N", 0.6641, 0.6661, 0.5848], ["N", 0.8335, 0.9994, 0.585], ["N", 0.6681, 0.1654, 0.5867], ["N", 0.8304, 0.4992, 0.5851], ["N", 0.9993, 0.8331, 0.586], ["N", 0.9958, 0.3301, 0.5845], ["Ga", 0.1667, 0.6665, 0.5434], ["Ga", 0.3336, 0.9999, 0.5432], ["Ga", 0.1667, 0.1661, 0.5438], ["Ga", 0.3338, 0.5003, 0.5437], ["Ga", 0.4989, 0.8323, 0.5433], ["Ga", 0.4996, 0.3339, 0.5437], ["Ga", 0.6661, 0.6663, 0.5435], ["Ga", 0.8338, 0.0006, 0.5437], ["Ga", 0.6677, 0.1668, 0.5442], ["Ga", 0.8329, 0.5001, 0.5436], ["Ga", 0.9997, 0.8335, 0.5439], ["Ga", 0.9988, 0.3324, 0.5434], ["N", 0.0, 0.5, 0.5298], ["N", 0.1667, 0.8333, 0.5298], ["N", 0.0, 0.0, 0.5298], ["N", 0.1667, 0.3333, 0.5298], ["N", 0.3333, 0.6667, 0.5298], ["N", 0.3333, 0.1667, 0.5298], ["N", 0.5, 0.5, 0.5298], ["N", 0.6667, 0.8333, 0.5298], ["N", 0.5, 0.0, 0.5298], ["N", 0.6667, 0.3333, 0.5298], ["N", 0.8333, 0.6667, 0.5298], ["N", 0.8333, 0.1667, 0.5298], ["Ga", 0.0, 0.5, 0.488], ["Ga", 0.1667, 0.8333, 0.488], ["Ga", 0.0, 0.0, 0.488], ["Ga", 0.1667, 0.3333, 0.488], ["Ga", 0.3333, 0.6667, 0.488], ["Ga", 0.3333, 0.1667, 0.488], ["Ga", 0.5, 0.5, 0.488], ["Ga", 0.6667, 0.8333, 0.488], ["Ga", 0.5, 0.0, 0.488], ["Ga", 0.6667, 0.3333, 0.488], ["Ga", 0.8333, 0.6667, 0.488], ["Ga", 0.8333, 0.1667, 0.488], ["N", 0.1667, 0.6667, 0.4744], ["N", 0.3333, 1.0, 0.4744], ["N", 0.1667, 0.1667, 0.4744], ["N", 0.3333, 0.5, 0.4744], ["N", 0.5, 0.8333, 0.4744], ["N", 0.5, 0.3333, 0.4744], ["N", 0.6667, 0.6667, 0.4744], ["N", 0.8333, 1.0, 0.4744], ["N", 0.6667, 0.1667, 0.4744], ["N", 0.8333, 0.5, 0.4744], ["N", 0.0, 0.8333, 0.4744], ["N", 1.0, 0.3333, 0.4744], ["Ga", 0.1667, 0.6667, 0.4326], ["Ga", 0.3333, 1.0, 0.4326], ["Ga", 0.1667, 0.1667, 0.4326], ["Ga", 0.3333, 0.5, 0.4326], ["Ga", 0.5, 0.8333, 0.4326], ["Ga", 0.5, 0.3333, 0.4326], ["Ga", 0.6667, 0.6667, 0.4326], ["Ga", 0.8333, 1.0, 0.4326], ["Ga", 0.6667, 0.1667, 0.4326], ["Ga", 0.8333, 0.5, 0.4326], ["Ga", 0.0, 0.8333, 0.4326], ["Ga", 1.0, 0.3333, 0.4326], ["N", 0.0, 0.5, 0.4189], ["N", 0.1667, 0.8333, 0.4189], ["N", 0.0, 0.0, 0.4189], ["N", 0.1667, 0.3333, 0.4189], ["N", 0.3333, 0.6667, 0.4189], ["N", 0.3333, 0.1667, 0.4189], ["N", 0.5, 0.5, 0.4189], ["N", 0.6667, 0.8333, 0.4189], ["N", 0.5, 0.0, 0.4189], ["N", 0.6667, 0.3333, 0.4189], ["N", 0.8333, 0.6667, 0.4189], ["N", 0.8333, 0.1667, 0.4189], ["Ga", 0.0, 0.5, 0.3772], ["Ga", 0.1667, 0.8333, 0.3772], ["Ga", 0.0, 0.0, 0.3772], ["Ga", 0.1667, 0.3333, 0.3772], ["Ga", 0.3333, 0.6667, 0.3772], ["Ga", 0.3333, 0.1667, 0.3772], ["Ga", 0.5, 0.5, 0.3772], ["Ga", 0.6667, 0.8333, 0.3772], ["Ga", 0.5, 0.0, 0.3772], ["Ga", 0.6667, 0.3333, 0.3772], ["Ga", 0.8333, 0.6667, 0.3772], ["Ga", 0.8333, 0.1667, 0.3772], ["N", 0.1667, 0.6667, 0.3635], ["N", 0.3333, 1.0, 0.3635], ["N", 0.1667, 0.1667, 0.3635], ["N", 0.3333, 0.5, 0.3635], ["N", 0.5, 0.8333, 0.3635], ["N", 0.5, 0.3333, 0.3635], ["N", 0.6667, 0.6667, 0.3635], ["N", 0.8333, 1.0, 0.3635], ["N", 0.6667, 0.1667, 0.3635], ["N", 0.8333, 0.5, 0.3635], ["N", 0.0, 0.8333, 0.3635], ["N", 1.0, 0.3333, 0.3635], ["H", 0.3333, 1.0, 0.3417], ["H", 0.1667, 0.1667, 0.3417], ["H", 0.3333, 0.5, 0.3417], ["H", 0.5, 0.8333, 0.3417], ["H", 0.6667, 0.6667, 0.3417], ["H", 0.6667, 0.1667, 0.3417], ["H", 0.8333, 0.5, 0.3417], ["H", 0.0, 0.8333, 0.3417], ["H", 1.0, 0.3333, 0.3417], ["Ga", 0.9989, 0.504, 0.9989], ["Ga", 0.1687, 0.8352, 0.9982], ["Ga", 0.003, 0.0034, 1.0], ["Ga", 0.1665, 0.339, 0.0015], ["Ga", 0.3422, 0.6705, 0.9998], ["Ga", 0.3356, 0.1648, 0.0015], ["Ga", 0.4959, 0.4951, 0.9989], ["Ga", 0.673, 0.8397, 0.002], ["Ga", 0.5038, 0.9988, 0.0003], ["Ga", 0.6651, 0.3314, 0.0005], ["Ga", 0.8339, 0.6695, 0.9989], ["Ga", 0.8379, 0.1705, 0.0022], ["N", 0.1714, 0.6691, 0.0119], ["N", 0.336, 0.9965, 0.0138], ["N", 0.1686, 0.1706, 0.0134], ["N", 0.336, 0.5027, 0.0142], ["N", 0.5056, 0.8361, 0.0149], ["N", 0.5002, 0.3328, 0.014], ["N", 0.6647, 0.6651, 0.0122], ["N", 0.8406, 0.0057, 0.0149], ["N", 0.6681, 0.1664, 0.0146], ["N", 0.8307, 0.5019, 0.0131], ["N", 0.0019, 0.835, 0.0133], ["N", 0.0013, 0.3405, 0.0142], ["Ga", 0.1676, 0.6673, 0.0544], ["Ga", 0.3335, 0.9986, 0.0553], ["Ga", 0.1665, 0.167, 0.0553], ["Ga", 0.3342, 0.5008, 0.0555], ["Ga", 0.5004, 0.8339, 0.0559], ["Ga", 0.5003, 0.3336, 0.0555], ["Ga", 0.6662, 0.6657, 0.0548], ["Ga", 0.8348, 0.001, 0.0561], ["Ga", 0.6663, 0.1663, 0.0558], ["Ga", 0.8329, 0.5004, 0.055], ["Ga", 0.0004, 0.8334, 0.0549], ["Ga", 0.0002, 0.335, 0.0557], ["N", 0.0, 0.5, 0.0691], ["N", 0.1667, 0.8333, 0.0691], ["N", 0.0, 0.0, 0.0691], ["N", 0.1667, 0.3333, 0.0691], ["N", 0.3333, 0.6667, 0.0691], ["N", 0.3333, 0.1667, 0.0691], ["N", 0.5, 0.5, 0.0691], ["N", 0.6667, 0.8333, 0.0691], ["N", 0.5, 0.0, 0.0691], ["N", 0.6667, 0.3333, 0.0691], ["N", 0.8333, 0.6667, 0.0691], ["N", 0.8333, 0.1667, 0.0691], ["Ga", 0.0, 0.5, 0.1109], ["Ga", 0.1667, 0.8333, 0.1109], ["Ga", 0.0, 0.0, 0.1109], ["Ga", 0.1667, 0.3333, 0.1109], ["Ga", 0.3333, 0.6667, 0.1109], ["Ga", 0.3333, 0.1667, 0.1109], ["Ga", 0.5, 0.5, 0.1109], ["Ga", 0.6667, 0.8333, 0.1109], ["Ga", 0.5, 0.0, 0.1109], ["Ga", 0.6667, 0.3333, 0.1109], ["Ga", 0.8333, 0.6667, 0.1109], ["Ga", 0.8333, 0.1667, 0.1109], ["N", 0.1667, 0.6667, 0.1245], ["N", 0.3333, 1.0, 0.1245], ["N", 0.1667, 0.1667, 0.1245], ["N", 0.3333, 0.5, 0.1245], ["N", 0.5, 0.8333, 0.1245], ["N", 0.5, 0.3333, 0.1245], ["N", 0.6667, 0.6667, 0.1245], ["N", 0.8333, 1.0, 0.1245], ["N", 0.6667, 0.1667, 0.1245], ["N", 0.8333, 0.5, 0.1245], ["N", 0.0, 0.8333, 0.1245], ["N", 1.0, 0.3333, 0.1245], ["Ga", 0.1667, 0.6667, 0.1663], ["Ga", 0.3333, 1.0, 0.1663], ["Ga", 0.1667, 0.1667, 0.1663], ["Ga", 0.3333, 0.5, 0.1663], ["Ga", 0.5, 0.8333, 0.1663], ["Ga", 0.5, 0.3333, 0.1663], ["Ga", 0.6667, 0.6667, 0.1663], ["Ga", 0.8333, 1.0, 0.1663], ["Ga", 0.6667, 0.1667, 0.1663], ["Ga", 0.8333, 0.5, 0.1663], ["Ga", 0.0, 0.8333, 0.1663], ["Ga", 1.0, 0.3333, 0.1663], ["N", 0.0, 0.5, 0.18], ["N", 0.1667, 0.8333, 0.18], ["N", 0.0, 0.0, 0.18], ["N", 0.1667, 0.3333, 0.18], ["N", 0.3333, 0.6667, 0.18], ["N", 0.3333, 0.1667, 0.18], ["N", 0.5, 0.5, 0.18], ["N", 0.6667, 0.8333, 0.18], ["N", 0.5, 0.0, 0.18], ["N", 0.6667, 0.3333, 0.18], ["N", 0.8333, 0.6667, 0.18], ["N", 0.8333, 0.1667, 0.18], ["Ga", 0.0, 0.5, 0.2218], ["Ga", 0.1667, 0.8333, 0.2218], ["Ga", 0.0, 0.0, 0.2218], ["Ga", 0.1667, 0.3333, 0.2218], ["Ga", 0.3333, 0.6667, 0.2218], ["Ga", 0.3333, 0.1667, 0.2218], ["Ga", 0.5, 0.5, 0.2218], ["Ga", 0.6667, 0.8333, 0.2218], ["Ga", 0.5, 0.0, 0.2218], ["Ga", 0.6667, 0.3333, 0.2218], ["Ga", 0.8333, 0.6667, 0.2218], ["Ga", 0.8333, 0.1667, 0.2218], ["N", 0.1667, 0.6667, 0.2354], ["N", 0.3333, 1.0, 0.2354], ["N", 0.1667, 0.1667, 0.2354], ["N", 0.3333, 0.5, 0.2354], ["N", 0.5, 0.8333, 0.2354], ["N", 0.5, 0.3333, 0.2354], ["N", 0.6667, 0.6667, 0.2354], ["N", 0.8333, 1.0, 0.2354], ["N", 0.6667, 0.1667, 0.2354], ["N", 0.8333, 0.5, 0.2354], ["N", 0.0, 0.8333, 0.2354], ["N", 1.0, 0.3333, 0.2354], ["H", 0.3333, 1.0, 0.2572], ["H", 0.1667, 0.1667, 0.2572], ["H", 0.3333, 0.5, 0.2572], ["H", 0.5, 0.8333, 0.2572], ["H", 0.6667, 0.6667, 0.2572], ["H", 0.6667, 0.1667, 0.2572], ["H", 0.8333, 0.5, 0.2572], ["H", 0.0, 0.8333, 0.2572], ["H", 1.0, 0.3333, 0.2572], ["O", 0.7831, 0.2222, 0.849], ["O", 0.8212, 0.7644, 0.8662], ["O", 0.9763, 0.5362, 0.9613], ["Al", 0.4595, 0.5452, 0.6735], ["Ta", 0.3276, 0.9872, 0.6573], ["Ta", 0.9213, 0.5123, 0.7164], ["O", 0.2071, 0.202, 0.7946], ["O", 0.6453, 0.7436, 0.9203], ["Ta", 0.2457, 0.6172, 0.8881], ["Ta", 0.1693, 0.7496, 0.8203], ["Ta", 0.0719, 0.9045, 0.7138], ["O", 0.6916, 0.9454, 0.8625], ["O", 0.2109, 0.2017, 0.9214], ["O", 0.6507, 0.0048, 0.9163], ["O", 0.6457, 0.3435, 0.6374], ["O", 0.9243, 0.4776, 0.8654], ["O", 0.0178, 0.7179, 0.8423], ["O", 0.2987, 0.6378, 0.6392], ["O", 0.7157, 0.8804, 0.9635], ["Ta", 0.3626, 0.6662, 0.7615], ["Ta", 0.5343, 0.8196, 0.9353], ["O", 0.14, 0.0541, 0.8525], ["O", 0.5763, 0.5021, 0.6892], ["Ta", 0.071, 0.1349, 0.8238], ["Ta", 0.3833, 0.3452, 0.774], ["Ta", 0.1597, 0.3614, 0.7187], ["O", 0.1904, 0.8408, 0.6375], ["O", 0.4533, 0.4441, 0.9607], ["O", 0.4363, 0.9402, 0.6883], ["O", 0.652, 0.4357, 0.8699], ["O", 0.1274, 0.6522, 0.9102], ["O", 0.9829, 0.1634, 0.8584], ["Ta", 0.9804, 0.3634, 0.8473], ["Ta", 0.2979, 0.3835, 0.9371], ["Ta", 0.175, 0.0213, 0.9363], ["O", 0.1496, 0.344, 0.6362], ["O", 0.0318, 0.3012, 0.7502], ["O", 0.2592, 0.6899, 0.8525], ["Ta", 0.1465, 0.4839, 0.6565], ["O", 0.002, 0.9991, 0.9598], ["Al", 0.429, 0.9464, 0.7265], ["O", 0.8429, 0.6994, 0.959], ["O", 0.5357, 0.9906, 0.9608], ["O", 0.4877, 0.9745, 0.6378], ["O", 0.3086, 0.1194, 0.9638], ["O", 0.2693, 0.0053, 0.9037], ["O", 0.8577, 0.5948, 0.9061], ["O", 0.886, 0.9811, 0.9046], ["O", 0.4756, 0.831, 0.7424], ["O", 0.7355, 0.9981, 0.6862], ["O", 0.9839, 0.7069, 0.7174], ["Ta", 0.5698, 0.8883, 0.6667], ["O", 0.9106, 0.9666, 0.8208], ["O", 0.4137, 0.7746, 0.9043], ["O", 0.3854, 0.162, 0.7691], ["O", 0.6526, 0.8541, 0.6356], ["O", 0.5079, 0.5123, 0.6391], ["O", 0.8582, 0.1542, 0.64], ["O", 0.4518, 0.4154, 0.8126], ["Ta", 0.6916, 0.1703, 0.9433], ["O", 0.3007, 0.9279, 0.837], ["O", 0.1486, 0.8381, 0.9585], ["O", 0.406, 0.6969, 0.9624], ["O", 0.0251, 0.2815, 0.8111], ["O", 0.3244, 0.5119, 0.9094], ["Ta", 0.8587, 0.948, 0.8642], ["O", 0.0297, 0.5019, 0.8152], ["O", 0.8045, 0.6579, 0.6374], ["O", 0.4238, 0.5439, 0.7711], ["Ta", 0.993, 0.668, 0.9342], ["O", 0.9972, 0.0101, 0.639], ["O", 0.4966, 0.0639, 0.8731], ["O", 0.7543, 0.3797, 0.7334], ["O", 0.8434, 0.1914, 0.9628], ["O", 0.5027, 0.7166, 0.6827], ["Ta", 0.8354, 0.5907, 0.8631], ["O", 0.2383, 0.5528, 0.7345], ["O", 0.2211, 0.0002, 0.6874], ["O", 0.2709, 0.6888, 0.7923], ["O", 0.0015, 0.5298, 0.756], ["O", 0.9437, 0.9334, 0.6941], ["O", 0.5558, 0.1073, 0.74], ["O", 0.2825, 0.3206, 0.7373], ["O", 0.0461, 0.2159, 0.6913], ["Ta", 0.6711, 0.1016, 0.8783], ["O", 0.166, 0.3694, 0.9626], ["O", 0.4159, 0.2357, 0.854], ["O", 0.5657, 0.4045, 0.7603], ["O", 0.6429, 0.2877, 0.9622], ["Ta", 0.9766, 0.3845, 0.7796], ["O", 0.3545, 0.1408, 0.6371], ["O", 0.0466, 0.4616, 0.6961], ["Ta", 0.6145, 0.2602, 0.7631], ["Ta", 0.8332, 0.8488, 0.9356], ["O", 0.7895, 0.2724, 0.779], ["O", 0.7468, 0.2516, 0.9065], ["Ta", 0.3087, 0.0538, 0.864], ["O", 0.0053, 0.8503, 0.9194], ["O", 0.0071, 0.4942, 0.6367], ["O", 0.7555, 0.5422, 0.8241], ["O", 0.1324, 0.4274, 0.8723], ["O", 0.8266, 0.4973, 0.682], ["O", 0.2625, 0.9097, 0.7364], ["O", 0.2828, 0.4599, 0.6849], ["Al", 0.2321, 0.9929, 0.7657], ["Ta", 0.6885, 0.5006, 0.6589], ["O", 0.1582, 0.862, 0.7919], ["Ta", 0.5793, 0.3786, 0.831], ["Ta", 0.9189, 0.0683, 0.6675], ["O", 0.0918, 0.9971, 0.7475], ["O", 0.5909, 0.2539, 0.806]]}, "definitions": "The barrier for holes is the channel's valence edge less the insulator's, and that for electrons is the insulator's conduction edge less the channel's. By our own rule, the glass's valence edge passes over one filled level for every 20 anions, which in oxides usually puts it 0.2 to 0.7 eV under the highest, and with nitrogen can put it further. Its conduction edge passes over up to as many empty levels that are spread over fewer than ten atoms.", "run_times": ["r²SCAN and HSE06 on the channel's crystal (4 atoms): 11 s on 16 vCPUs (Intel Xeon).", "melt, quench and vibrations of the glass with PET-MAD, 6 runs (102 atoms): 797 to 1,451 s each on 4 vCPUs (AMD EPYC, Intel Xeon).", "r²SCAN relaxation of the glass in the DFT code, 6 runs (102 atoms): 92 to 294 s each on 16 vCPUs (AMD EPYC).", "levels of the glass in the DFT code, once with HSE06 and twice with dielectric-dependent PBE0, 6 runs (102 atoms): 207 to 438 s each on 16 vCPUs (AMD EPYC, Intel Xeon).", "melt and quench of the insulator on the channel with PET-MAD, 10 runs (279 atoms): 1,148 to 1,778 s each on 16 vCPUs (AMD EPYC, Intel Xeon).", "r²SCAN relaxation of the stack in the DFT code, 10 runs (369 atoms): 401 to 1,709 s each on 16 vCPUs (AMD EPYC, Intel Xeon)."]}